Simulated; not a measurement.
{"formula": "CoFe2O4", "space_group": "Imma", "property": "relaxed structure and ground state", "method": {"name": "B3LYP", "program": "dft", "in_general": "The crystal is relaxed with density functional theory in a plane-wave PAW code, using B3LYP, a hybrid functional that was fitted to molecules, with a fifth of exact exchange, with spin. DFT starts from a learned potential's guess (PET-MAD or PET-OMat) where that lies near the starting structure, and from the starting structure too where the guess goes far. A few collinear magnetic orders are tried wherever a moment survives, and the relaxation keeps the starting symmetry unless such an order lowers it. All this is at 0 K, for perfectly ordered crystals, without zero-point energy, spin–orbit coupling, a Hubbard U or long-range dispersion forces. Here r²SCAN relaxes each crystal first and searches its magnetic orders. B3LYP then relaxes it again on a coarser k-mesh, and its energy is corrected to the usual mesh by the change that r²SCAN shows between the two. In HSE06, where we tested it, that leaves an error of about 2 meV per atom in an insulator, and up to 20 in a metal. Where both functionals give a crystal no moments and a gap of over 0.15 eV, and r²SCAN shows that the coarser mesh displaces its structure, that is corrected in the same way.", "caveats": ["The hcp Co that was compared keeps the crystal's symmetry. In our tests in HSE06, a state of its d orbitals with lower symmetry lay up to 0.11 eV per atom below that, though still above fcc Co.", "The real crystal is a cubic spinel that is mostly inverse, with Co and Fe mixed on the octahedral sites. This is an ordered model of the wholly inverse one, in Imma, whose a and b axes lie at 45° to the cube's."]}, "notes": ["The hcp Co that was compared keeps the crystal's symmetry. In our tests in HSE06, a state of its d orbitals with lower symmetry lay up to 0.11 eV per atom below that, though still above fcc Co."], "values": {"volume_Å3_per_atom": 10.74, "density_g_per_cm3": 5.18, "formation_energy_eV_per_atom": -1.748, "band_gap_eV": 2.08, "least_direct_gap_eV": 2.2, "magnetic_order": "ferrimagnetic", "net_spin_moment_μB_per_formula_unit": 3.0, "largest_atomic_spin_moment_μB": 3.94}, "structure": {"cell": {"a": 5.976, "b": 5.943, "c": 8.47}, "sites": [["Co", "4a", 0, 0, 0], ["Fe", "4c", 0.25, 0.25, 0.25], ["Fe", "4e", 0, 0.25, 0.6195], ["O", "8h", 0, 0.0144, 0.2513], ["O", "8i", 0.244, 0.25, 0.011]], "relaxed_in": "B3LYP", "starting_structure": "a guess, made by putting its elements into the structure of NiFe2O4 from the Materials Project", "before_relaxation": {"space_group": "Imma", "cell": {"a": 5.936, "b": 5.939, "c": 8.341}, "sites": [["Co", "4a", 0, 0, 0], ["Fe", "4c", 0.25, 0.25, 0.25], ["Fe", "4e", 0, 0.25, 0.6225], ["O", "8h", 0, 0.0135, 0.2477], ["O", "8i", 0.2404, 0.25, 0.0084]]}}, "notes_on_the_results": {"notes": ["Relaxed CoFe₂O₄: space group Imma, 14 atoms in the primitive cell, 10.74 Å³ per atom, 5.18 g/cm³", "Neighbours: Co has 6 O (4 at 2.08 and 2 at 2.13 Å) [CoO₆ octahedron, angles 86 to 94°]. Fe1 has 6 O (2 at 2.02 and 4 at 2.05 Å) [FeO₆ octahedron, angles 86 to 94°]. Fe2 has 4 O (2 at 1.89 and 2 at 1.91 Å) [FeO₄ tetrahedron]. O1 has 3 Fe (1 at 1.91 and 2 at 2.05 Å) and 1 Co at 2.13 Å. O2 has 2 Fe at 1.89 and 2.02 Å and 2 Co at 2.08 Å. The shortest Co–Co distance is 2.97 Å, Co–Fe 2.99 Å and Fe–Fe 2.99 Å.", "Formation energy: −1.748 eV per atom, from ferromagnetic fcc Co (space group Fm-3m; B3LYP puts this form 191 meV per atom lower than hcp Co), ferromagnetic bcc Fe (space group Im-3m) and O₂ molecules.", "Magnetism: ferrimagnetic, with a net moment of 3.00 μB per formula unit (μ₀M = 0.465 T). Spins are parallel out to 2.99 Å, and opposed in all of the Fe1–Fe2 pairs at 3.47 Å and in all of the Co–Fe2 pairs at 3.49 Å. The moments within atomic spheres, whose radii are about 0.4 of each atom's shortest bond and so grow with it, are Co 2.55, Fe1 3.94, Fe2 −3.70, O1 0.10 μB. r²SCAN searched the magnetic orders from 20 collinear starts, and its best with opposed spins was then relaxed in B3LYP, as were parallel spins. In B3LYP it lies 224 meV per Co or Fe atom below them. In r²SCAN itself, the best order with opposed spins lies 284 meV per Co or Fe atom below parallel spins.", "r²SCAN had relaxed the crystal to 10.35 Å³ per atom.", "Band gap (B3LYP): 2.08 eV, indirect, from the zone-boundary point k = (0, 0, 1) to Γ. Both edges belong to the minority spin. The least direct gap within one spin is 2.20 eV, at the zone-boundary point k = (0, 0, 1). On this structure r²SCAN's gap is 0.16 eV, and its least direct gap within one spin is 0.32 eV. Here k is in the reciprocal axes of the conventional cell."]}, "run_times": {"this_calculation": ["The learned potential PET-OMat, first guess at the structure, which DFT may not use (14 atoms): 10 s on 4 vCPUs (Intel Xeon).", "r²SCAN single point, 18 runs (14 atoms): from 10 s (4×4×4 k-mesh, spin-polarised) to 48 s (5×5×5 k-mesh, spin-polarised, light settings) on 4 vCPUs, summing to 6.3 min.", "r²SCAN single point, 10 runs (spin-polarised): from 9 s to 26 s (both of those: 28 atoms, 64 k-points, light settings) on 16 vCPUs (AMD EPYC), summing to 2.9 min.", "r²SCAN relaxation, 2 runs (14 atoms, 300 k-points, spin-polarised): 27 s (6 steps) and 42 s (5 steps) on 16 vCPUs (AMD EPYC).", "r²SCAN+U single point, 24 runs: from 7 s (14 atoms, 48 k-points, spin-polarised, light settings) to 30 s (28 atoms, 24 k-points, spin-polarised, light settings) on 4 vCPUs, summing to 5.6 min.", "r²SCAN+U single point, 2 runs (14 atoms, 300 k-points, spin-polarised): 8 to 10 s each on 16 vCPUs (AMD EPYC).", "r²SCAN+U search for the lowest filling of the orbitals, 2 runs (14 atoms, 16 k-points, spin-polarised, light settings): 7 to 71 s each on 4 vCPUs (AMD EPYC).", "B3LYP single point, 3 runs (14 atoms, spin-polarised): from 26 s (48 k-points) to 50 s (75 k-points) on 16 vCPUs (AMD EPYC), summing to 2.1 min.", "PBEsol+U single point, 4 runs (14 atoms, 16 k-points, spin-polarised): 5 to 8 s each on 4 vCPUs, summing to 25 s.", "PBEsol+U search for the lowest filling of the orbitals, 2 runs (14 atoms, 16 k-points, spin-polarised, light settings): 28 to 39 s each on 4 vCPUs (AMD EPYC).", "B3LYP single point, 2 runs (14 atoms, 75 k-points, spin-polarised): 3.6 to 4.5 min each on 16 vCPUs (AMD EPYC).", "B3LYP relaxation, 2 runs (14 atoms, 75 k-points, spin-polarised, 6 steps): 3.1 to 3.2 min each on 16 vCPUs (Intel Xeon).", "r²SCAN single point with band energies, 2 runs (14 atoms, 576 k-points, spin-polarised): 17 s (bands at 23 k-points) and 29 s (bands at 153 k-points) on 16 vCPUs (AMD EPYC).", "B3LYP single point with band energies (14 atoms, 48 k-points, bands at 1 k-point, spin-polarised): 79 s on 16 vCPUs (Intel Xeon).", "Together these used 7.1 vCPU-hours."]}}